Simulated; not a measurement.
{"stack_from_the_bottom_up": "Ru(0001) | 1 atomic plane of Ti(0001) | Ru(0001)", "subject": "The electrical resistance and the adhesion of a thin crystalline layer between two conductors, as at the floor of a via in a chip's wiring.", "series": ["Conductors on both sides of 1 atomic plane of Ti(0001) (what changes is the conductor, and with it the match of the lattices)", "Films of Ti(0001) between two crystals of Ru(0001) (what changes is the film's thickness)"], "method": {"structure": "Plane-wave PAW r²SCAN in our DFT code, at 0 K, with a smooth cutoff centred on 450 eV and no spin–orbit coupling. The slab has 173 atoms and 100 Å², with vacuum beyond it and a dipole correction. Its crystals share one plane lattice, at which each bulk was relaxed along the normal. Each lead's outer planes keep that bulk's spacing, and the upper ones move as one block. The rest was relaxed with 8 k-points in the plane and 0.2 eV of Gaussian smearing, without spin.", "search": "The learned potentials PET-MAD-XS and PET-MAD proposed forms, in 360 relaxations and short anneals. Those varied each crystal's translation and twin, and the number of each lead's atoms at its face (by whole formula units), which come from or go to its bulk. 2 of 2 independent searches ended within 0.01 J/m² of PET-MAD's lowest. r²SCAN relaxed 4 forms, and the lowest that kept both leads' crystals whole is given. The faces, their terminations and orientation, and the repeat were chosen, and not searched. The interfaces were kept sharp, so mixing and reaction weren't tried.", "resistance": "Landauer transmission at zero bias between two semi-infinite perfect crystals, from plane-wave PAW DFT in our DFT code, in r²SCAN, PBEsol and LAK (the meta-GGA of Lebeda, Aschebrock and Kümmel), all on one structure. The junction's potential comes from a slab of 349 atoms, with about 15 Å or more of each crystal, k-points that span 38 Å or more, a Gaussian smearing of 0.1 eV and no search for lower electronic states. Each crystal's potential comes from a bulk run of its own. The plane waves fade out smoothly around 450 eV in r²SCAN, 360 eV in PBEsol and 570 eV in LAK. The conductance per area, G, is averaged over the electrons' energies at 300 K, with the atoms at rest, and is summed over 52 inequivalent k-points in r²SCAN, on a fixed mesh of 10×10. With G₁ and G₂ the perfect crystals' ballistic conductances, the specific resistance is 1/G − (1/G₁ + 1/G₂)/2, a formula that takes the arriving electrons' directions to be randomised. 1 fΩ m² is 10⁻¹⁵ Ω m².", "adhesion": "The work of adhesion parts two materials. A bare lead is left with a perfect, pure face, for which any atoms come from or go to its bulk, and a film stays on its other side. The stack has the same layers from both ends, so only its upper side was parted. Each half keeps the stack's plane lattice, and was shaken and relaxed by r²SCAN, with no search for reconstructions. The energies are single points with 16 k-points and 0.15 eV of smearing, extrapolated to none, each with a search for lower electronic states, which tries other magnetic orders in r²SCAN only. PBEsol and RPBE use r²SCAN's structures, scaled evenly to their own mean volume of the two leads."}, "checks_and_errors": {"resistance": "This method missed its lab check. On sharp joins of 27 pairs of elemental metals, the main method differed from the resistances measured in cold, mostly sputtered multilayers by a factor of 1.8 on average, with 16 too high, and several off by over threefold. A magnet counted by a quarter of the sum of its two spins' resistances. Without the 4 pairs that mix most in those samples the mean factor was 1.6. Where two pairs' measurements differ by over 75%, it ordered them rightly 83% of the time. Through a layer of h-BN it was many orders of magnitude under the one measurement, whose transferred sheet may not have been in clean contact. We found no usable measurement for a conducting liner, a residue or a compound's join. As a second code, SIESTA with TBtrans repeated 88 of our smaller junctions in PBEsol, on the same structures and by the same formula. Of those, 53 had a liner or residue, and 81 were drawn at random. It gave no result on 2 more. It hadn't finished 2 more. Our DFT code's whole resistance differed from SIESTA's by a median 1.9%, and by at most 17%.", "adhesion": "Works of adhesion missed our lab check, on 12 similar pairs, nearly all with Cu. Clean cells at 0 K differed from the measurements, most of which were made hot, by 99% of their size on average (10 too high).", "our_tests_of_these_stacks": "In 12 stacks, longer leads with refined k-points moved the resistance by under 4%, but by 9% through graphene. In eight, denser k-points moved the work by under 1%. Relaxing 4 Å more of each lead moved the work by up to 3%, and the resistance by up to 4% in six joins and by 5, 9 and 21% through three crystalline films. In 11 such stacks drawn at random, a search of twice the effort from another seed found a form over 0.01 J/m² lower once, by 0.08 J/m². The match matters more: Mo(001) | TiN(001) | Mo(001) had about three times the resistance and twice the adhesion with Mo[100] along TiN[110], atom for atom, as with their cube axes aligned, at 8:9 cells.", "limits": "The film has no vacancies or grain boundaries, and its atoms are at rest, so it lacks a real film's own resistivity, and its resistance needn't rise with its thickness. A real liner is often amorphous, off its formula or oxidised. A small repeat has no widely spaced misfit dislocations, and fixes the crystals' orientation and strain."}, "layers_in_r²SCAN": {"lower Ru": {"crystal": "hcp", "surface_cells": 16, "principal_strains_in_the_plane_percent": [-0.7, -0.7], "strain_along_the_normal_percent": 0.4}, "Ti": {"crystal": "hcp", "surface_cells": 13, "principal_strains_in_the_plane_percent": [1.5, 1.5], "height_from_its_lowest_atom_to_its_highest_A": 0.0, "mean_and_largest_distance_of_an_atom_from_its_crystal's_site_A": [0.27, 0.44], "least_angle_between_its_closest_rows_and_those_of_the_crystal_below_deg": 14}, "upper Ru": {"crystal": "hcp", "surface_cells": 16, "principal_strains_in_the_plane_percent": [-0.7, -0.7], "strain_along_the_normal_percent": 0.4, "least_angle_between_its_closest_rows_and_those_of_the_crystal_below_deg": 14}, "atoms_added_to_the_lower_and_the_upper_lead's_perfect_face": [0, 0]}, "resistance": {"by_method": {"r²SCAN": {"specific_resistance_fOhm_m2": 0.872, "conductance_per_fOhm_m2": 0.6818, "perfect_crystal's_ballistic_conductance_per_fOhm_m2": 1.68, "percent_of_channels_reflected": 59.5, "change_in_the_resistance_on_every_other_k_point_percent": 3.7}, "PBEsol": {"specific_resistance_fOhm_m2": 0.838, "conductance_per_fOhm_m2": 0.6972, "perfect_crystal's_ballistic_conductance_per_fOhm_m2": 1.68, "percent_of_channels_reflected": 58.4, "change_in_the_resistance_on_every_other_k_point_percent": 3.2}, "LAK": {"specific_resistance_fOhm_m2": 0.91, "conductance_per_fOhm_m2": 0.6654, "perfect_crystal's_ballistic_conductance_per_fOhm_m2": 1.69, "percent_of_channels_reflected": 60.5, "change_in_the_resistance_on_every_other_k_point_percent": 3.6}}, "range_across_methods_as_percent_of_their_mean": 8.3, "what_it_adds_to_a_via_of_10_by_10_nm_in_r²SCAN_ohm": 8.72}, "adhesion": {"Ti | upper Ru": {"work_of_adhesion_J_m2": {"r²SCAN": 5.13, "PBEsol": 5.37, "RPBE": 4.43}, "work_functions_of_the_parted_faces_in_r²SCAN_eV": {"lower half": 3.89, "upper half": 4.99}}}, "other_low_forms": [{"r²SCAN_energy_over_the_given_form_J_m2": 0.008, "r²SCAN_specific_resistance_fOhm_m2": 0.892}], "with_copper_for_comparison": {"Cu(111) | 1 atomic plane of Ti(0001) | Cu(111)": {"specific_resistance_fOhm_m2": {"r²SCAN": 1.3, "PBEsol": 1.01, "LDA": 0.953}, "least_work_of_adhesion_J_m2": {"r²SCAN": 3.32, "PBEsol": 3.6, "RPBE": 2.77}, "notes": ["r²SCAN's resistance is with spin, and with moments of up to 1.1 μB at or near the film. Without spin the same structure has 0.985 fΩ m² (24% less). PBEsol kept moments too, so the value without spin needn't be the truer one."]}}, "bonds_and_charges_in_r²SCAN": {"lower Ru | Ti": {"spacing_of_the_two_first_layers_A": 2.14, "their_ranges_of_heights_A": [0.05, 0.0], "pairs_of_the_two_materials": {"Ru-Ti": {"shortest_A": 2.37, "within_3.48_A": {"per_nm2": 48.1, "mean_A": 2.79}}}, "atoms_at_the_interface": {"lower Ru": {"Ru": {"atoms": 16, "mean_bader_charge_e": -0.5}}, "Ti": {"Ti": {"atoms": 13, "mean_bader_charge_e": 1.21}}}}, "Ti | upper Ru": {"spacing_of_the_two_first_layers_A": 2.14, "their_ranges_of_heights_A": [0.0, 0.05], "pairs_of_the_two_materials": {"Ti-Ru": {"shortest_A": 2.37, "within_3.48_A": {"per_nm2": 48.1, "mean_A": 2.79}}}, "atoms_at_the_interface": {"Ti": {"Ti": {"atoms": 13, "mean_bader_charge_e": 1.21}}, "upper Ru": {"Ru": {"atoms": 16, "mean_bader_charge_e": -0.5}}}}, "the leads' deeper relaxed planes": {"lower Ru": {"Ru": {"atoms": 32, "mean_bader_charge_e": 0.01}}, "upper Ru": {"Ru": {"atoms": 32, "mean_bader_charge_e": 0.01}}}, "net_bader_charge_e_per_nm2": {"lower Ru": -7.9, "Ti": 15.8, "upper Ru": -7.9}}, "notes": ["r²SCAN found moments of up to 1.4 μB in the lower half, counting the slab's far faces.", "RPBE found moments of up to 0.8 μB in the lower half, counting the slab's far faces."], "structure": {"about": "The relaxed slab. Its first 32 atoms and its next 32 are perfect crystal, which the lower and the upper lead continue.", "cell_A": [[10.7396, 0.0, 0.0], [-5.3698, 9.3007, 0.0], [0.0, 0.0, 35.0]], "atoms_A": [["Ru", 0.0, 0.0, 8.639], ["Ru", -1.342, 2.325, 8.639], ["Ru", -2.685, 4.65, 8.639], ["Ru", -4.027, 6.976, 8.639], ["Ru", 2.685, 0.0, 8.639], ["Ru", 1.342, 2.325, 8.639], ["Ru", 0.0, 4.65, 8.639], ["Ru", -1.342, 6.976, 8.639], ["Ru", 5.37, 0.0, 8.639], ["Ru", 4.027, 2.325, 8.639], ["Ru", 2.685, 4.65, 8.639], ["Ru", 1.342, 6.976, 8.639], ["Ru", 8.055, 0.0, 8.639], ["Ru", 6.712, 2.325, 8.639], ["Ru", 5.37, 4.65, 8.639], ["Ru", 4.027, 6.976, 8.639], ["Ru", -4.027, 8.526, 6.5], ["Ru", 0.0, 1.55, 6.5], ["Ru", -1.342, 3.875, 6.5], ["Ru", -2.685, 6.2, 6.5], ["Ru", -1.342, 8.526, 6.5], ["Ru", 2.685, 1.55, 6.5], ["Ru", 1.342, 3.875, 6.5], ["Ru", 0.0, 6.2, 6.5], ["Ru", 1.342, 8.526, 6.5], ["Ru", 5.37, 1.55, 6.5], ["Ru", 4.027, 3.875, 6.5], ["Ru", 2.685, 6.2, 6.5], ["Ru", 4.027, 8.526, 6.5], ["Ru", 8.055, 1.55, 6.5], ["Ru", 6.712, 3.875, 6.5], ["Ru", 5.37, 6.2, 6.5], ["Ru", 8.056, -0.004, 25.772], ["Ru", 4.029, 6.971, 25.772], ["Ru", 5.371, 4.646, 25.772], ["Ru", 6.714, 2.321, 25.772], ["Ru", 5.371, -0.004, 25.772], ["Ru", 1.344, 6.971, 25.772], ["Ru", 2.686, 4.646, 25.772], ["Ru", 4.029, 2.321, 25.772], ["Ru", 2.686, -0.004, 25.772], ["Ru", -1.341, 6.971, 25.772], ["Ru", 0.001, 4.646, 25.772], ["Ru", 1.344, 2.321, 25.772], ["Ru", 0.001, -0.004, 25.772], ["Ru", -4.026, 6.971, 25.772], ["Ru", -2.683, 4.646, 25.772], ["Ru", -1.341, 2.321, 25.772], ["Ru", 4.029, 8.521, 27.911], ["Ru", 5.371, 6.196, 27.911], ["Ru", 6.714, 3.871, 27.911], ["Ru", 8.056, 1.546, 27.911], ["Ru", 1.344, 8.521, 27.911], ["Ru", 2.686, 6.196, 27.911], ["Ru", 4.029, 3.871, 27.911], ["Ru", 5.371, 1.546, 27.911], ["Ru", -1.341, 8.521, 27.911], ["Ru", 0.001, 6.196, 27.911], ["Ru", 1.344, 3.871, 27.911], ["Ru", 2.686, 1.546, 27.911], ["Ru", -4.026, 8.521, 27.911], ["Ru", -2.683, 6.196, 27.911], ["Ru", -1.341, 3.871, 27.911], ["Ru", 0.001, 1.546, 27.911], ["Ru", -4.04, 8.607, 15.054], ["Ru", -0.062, 1.511, 15.085], ["Ru", -1.343, 3.875, 15.042], ["Ru", -2.63, 6.237, 15.073], ["Ru", -1.376, 8.548, 15.06], ["Ru", 2.719, 1.566, 15.06], ["Ru", 1.344, 3.811, 15.076], ["Ru", 0.062, 6.168, 15.084], ["Ru", 1.276, 8.472, 15.054], ["Ru", 5.365, 1.51, 15.059], ["Ru", 4.103, 3.844, 15.056], ["Ru", 2.772, 6.09, 15.056], ["Ru", 3.886, 8.504, 15.055], ["Ru", 7.995, 1.576, 15.076], ["Ru", 6.708, 3.947, 15.087], ["Ru", 5.424, 6.332, 15.058], ["Ru", 10.716, -0.008, 12.897], ["Ru", 9.385, 2.322, 12.917], ["Ru", -2.681, 4.664, 12.917], ["Ru", -4.006, 6.982, 12.898], ["Ru", 2.684, 0.005, 12.892], ["Ru", 1.33, 2.312, 12.896], ["Ru", 0.01, 4.64, 12.917], ["Ru", -1.323, 6.971, 12.894], ["Ru", 5.367, -0.003, 12.893], ["Ru", 4.033, 2.325, 12.893], ["Ru", 2.681, 4.63, 12.897], ["Ru", 1.363, 6.96, 12.896], ["Ru", 8.04, 0.014, 12.896], ["Ru", 6.708, 2.343, 12.896], ["Ru", 5.375, 4.675, 12.898], ["Ru", 4.029, 6.976, 12.906], ["Ru", -4.028, 8.531, 10.777], ["Ru", -0.009, 1.55, 10.783], ["Ru", -1.343, 3.875, 10.78], ["Ru", -2.678, 6.203, 10.778], ["Ru", -1.343, 8.525, 10.775], ["Ru", 2.685, 1.551, 10.775], ["Ru", 1.341, 3.867, 10.778], ["Ru", 0.004, 6.193, 10.783], ["Ru", 1.337, 8.522, 10.776], ["Ru", 5.37, 1.55, 10.775], ["Ru", 4.033, 3.873, 10.777], ["Ru", 2.687, 6.189, 10.77], ["Ru", 4.018, 8.528, 10.769], ["Ru", 8.048, 1.555, 10.778], ["Ru", 6.717, 3.882, 10.784], ["Ru", 5.378, 6.207, 10.77], ["Ti", 9.215, 2.236, 17.206], ["Ti", 1.27, 1.522, 17.206], ["Ti", 4.019, 0.777, 17.206], ["Ti", 7.176, 0.282, 17.206], ["Ti", 4.87, 8.636, 17.206], ["Ti", -3.349, 7.593, 17.205], ["Ti", -0.62, 7.323, 17.206], ["Ti", 2.16, 6.878, 17.206], ["Ti", 5.019, 5.41, 17.206], ["Ti", -2.706, 4.852, 17.206], ["Ti", 0.155, 4.553, 17.205], ["Ti", 2.864, 3.747, 17.206], ["Ti", 6.041, 2.779, 17.205], ["Ru", 3.886, 8.5, 19.356], ["Ru", 5.425, 6.328, 19.354], ["Ru", 6.71, 3.943, 19.324], ["Ru", 7.996, 1.572, 19.336], ["Ru", 1.277, 8.469, 19.358], ["Ru", 2.774, 6.086, 19.355], ["Ru", 4.104, 3.84, 19.355], ["Ru", 5.366, 1.507, 19.352], ["Ru", -1.375, 8.545, 19.351], ["Ru", 0.063, 6.164, 19.328], ["Ru", 1.344, 3.808, 19.335], ["Ru", 2.72, 1.563, 19.351], ["Ru", -4.039, 8.603, 19.359], ["Ru", -2.629, 6.233, 19.338], ["Ru", -1.342, 3.872, 19.37], ["Ru", -0.061, 1.508, 19.327], ["Ru", 8.041, 0.01, 21.516], ["Ru", 4.03, 6.972, 21.506], ["Ru", 5.376, 4.671, 21.513], ["Ru", 6.709, 2.339, 21.515], ["Ru", 5.368, -0.007, 21.519], ["Ru", 1.364, 6.956, 21.515], ["Ru", 2.682, 4.626, 21.513], ["Ru", 4.034, 2.321, 21.518], ["Ru", 2.685, 0.001, 21.52], ["Ru", -1.322, 6.968, 21.517], ["Ru", 0.011, 4.637, 21.494], ["Ru", 1.331, 2.308, 21.515], ["Ru", 5.347, 9.289, 21.515], ["Ru", -4.005, 6.978, 21.514], ["Ru", -2.68, 4.66, 21.494], ["Ru", 9.386, 2.318, 21.495], ["Ru", 4.019, 8.524, 23.642], ["Ru", 5.38, 6.203, 23.641], ["Ru", 6.718, 3.878, 23.627], ["Ru", 8.049, 1.551, 23.633], ["Ru", 1.338, 8.518, 23.635], ["Ru", 2.688, 6.185, 23.641], ["Ru", 4.034, 3.869, 23.634], ["Ru", 5.371, 1.546, 23.636], ["Ru", -1.342, 8.521, 23.637], ["Ru", 0.006, 6.189, 23.628], ["Ru", 1.342, 3.863, 23.633], ["Ru", 2.686, 1.547, 23.636], ["Ru", -4.027, 8.527, 23.635], ["Ru", -2.676, 6.199, 23.634], ["Ru", -1.341, 3.871, 23.631], ["Ru", -0.008, 1.546, 23.628]]}, "run_times": ["r²SCAN relaxation of a bulk crystal, in our DFT code, 2 runs (2 atoms): 5 to 7 s each on 8 vCPUs (AMD EPYC).", "r²SCAN relaxation of the bulk crystals on their common plane lattice, in our DFT code (2 atoms): 16 s on 16 vCPUs (AMD EPYC).", "search for the stack's forms with the learned potentials PET-MAD-XS and PET-MAD, 2 runs (173 atoms): 874 to 1,009 s each on 16 vCPUs (AMD EPYC, Intel Xeon).", "r²SCAN relaxation of the stack, in our DFT code, 4 runs (173 atoms): 484 to 5,921 s each on 32 vCPUs (AMD EPYC, AMD EPYC 9755, Intel Xeon).", "r²SCAN single point, in our DFT code, 2 runs (93 to 173 atoms): 1,804 to 3,593 s each on 32 vCPUs (AMD EPYC).", "r²SCAN single point, in our DFT code, 2 runs (93 to 173 atoms): 88 to 185 s each on one H100.", "r²SCAN relaxation of one of the parted halves, in our DFT code, 2 runs (80 to 93 atoms): 107 to 615 s each on 16 vCPUs (AMD EPYC, Intel Xeon).", "r²SCAN single point, in our DFT code, in which at least one calculation stopped for want of memory: 1,851 s on 16 vCPUs (Intel Xeon).", "r²SCAN relaxation of one of the parted halves, in our DFT code (93 atoms): 344 s on 32 vCPUs (AMD EPYC).", "PBEsol relaxation of a bulk crystal, in our DFT code (2 atoms): 10 s on 8 vCPUs (AMD EPYC).", "PBEsol single point, in our DFT code, 2 runs (93 to 173 atoms): 2,025 to 2,094 s each on 32 vCPUs (AMD EPYC 9755, Intel Xeon).", "RPBE relaxation of a bulk crystal, in our DFT code (2 atoms): 7 s on 8 vCPUs (AMD EPYC).", "RPBE single point, in our DFT code, 2 runs (93 to 173 atoms): 1,392 to 2,130 s each on 32 vCPUs (AMD EPYC 9755, Intel Xeon).", "r²SCAN single point, in our DFT code (80 atoms): 1,465 s on 16 vCPUs (Intel Xeon).", "PBEsol single point, in our DFT code (80 atoms): 841 s on 16 vCPUs (Intel Xeon).", "RPBE single point, in our DFT code (80 atoms): 782 s on 16 vCPUs (Intel Xeon).", "r²SCAN transmission in our DFT code, 2 runs (349 atoms): 232 to 233 s each on one H100.", "PBEsol transmission in our DFT code (349 atoms): 188 s on one H100.", "LAK transmission in our DFT code (349 atoms): 311 s on one H100."]}